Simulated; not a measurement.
{"formula": "MnB2S4O16", "space_group": "P2_1/c", "property": "effective masses", "method": {"name": "r²SCAN+U without spin–orbit coupling or phonons, as the bare bands' conductivity masses, averaged over each edge's carriers at 300 K", "program": "The DFT code and BoltzTraP2 26.3.1"}, "notes": ["A carrier's mass is the harmonic mean over directions.", "The distance to the next band is the least at one k-point, among the states within 0.1 eV of the edge.", "The moments are held in their order, which a real crystal may have lost at 300 K. Another order, even of nearly the same energy, can halve or double a heavy mass.", "Values are capped at 50 mₑ. A heavier mass is only rough, and the interpolation's noise can make it far too light.", "These masses can depend strongly on the U, and with the same U two codes differed by a quarter in one of our tests. Real carriers in such a crystal may hop as small polarons, which are left out.", "Coordinates of k are in the reciprocal axes of the conventional cell.", "The remaining notes are on the crystal's structure and ground state.", "In our tests on oxides of divalent Mn or Ni, the gap in r²SCAN with a U was mostly too narrow, by up to 1.8 eV.", "r²SCAN+U can choose the wrong magnetic order, or give one to a crystal that really has none."], "caution": "Some of these results are doubtful; see the notes after them.", "structure": {"cell": {"a": 8.148, "b": 7.937, "c": 9.979, "beta": 119.12}, "sites": [["Mn", "2a", 0, 0, 0], ["B", "4e", 0.2792, 0.025, 0.6395], ["S", "4e", 0.0415, 0.5866, 0.8552], ["S", "4e", 0.4384, 0.1696, 0.1509], ["O", "4e", 0.0411, 0.744, 0.9264], ["O", "4e", 0.0671, 0.5965, 0.723], ["O", "4e", 0.1395, 0.512, 0.1907], ["O", "4e", 0.1935, 0.0311, 0.4698], ["O", "4e", 0.2928, 0.042, 0.0824], ["O", "4e", 0.3589, 0.1869, 0.7051], ["O", "4e", 0.4144, 0.6103, 0.1889], ["O", "4e", 0.4798, 0.7262, 0.4381]], "relaxed_in": "r²SCAN+U (U = 1.7 eV on Mn)", "starting_structure": "a calculated one from the Open Quantum Materials Database"}, "values": {"electron_mass_mₑ": "over 50", "electron_masses_by_direction_mₑ": {"along b": "over 50", "at 2° from [10−1]": "over 50", "at 11° from [101]": "over 50"}, "electron_density_of_states_mass_mₑ": 28, "effective_density_of_conduction_states_at_300_K_per_cm3": 3.7e+21, "conduction_bottom_at": "zone-boundary point k = (0.5, 0, 0)", "distance_to_the_next_conduction_band_of_its_spin_eV": 0.01, "hole_mass_mₑ": "over 50", "hole_masses_by_direction_mₑ": {"along a": 43, "normal to the ab plane": "over 50", "along b": "over 50"}, "hole_density_of_states_mass_mₑ": 16, "effective_density_of_valence_states_at_300_K_per_cm3": 1.6e+21, "valence_top_at": "zone-boundary point k = (0, 0, 0.5)", "distance_to_the_next_valence_band_of_its_spin_eV": 0.58}, "ground_state": {"method": "r²SCAN+U", "program": "dft", "energy_above_hull_meV_per_atom": 0, "magnetic_order": "antiferromagnetic"}, "notes_on_the_results": {"notes": ["The conduction band comes within 0.02 eV of its bottom at the zone-boundary point k = (0, 0, 0.5) too.", "Electrons, whose edge lies at the zone-boundary point k = (0.5, 0, 0): 180 mₑ along b, 510 at 2° from [10−1] and 690 at 11° from [101], with a harmonic mean of 340. Their band comes within 0.02 eV of that edge at the zone-boundary point k = (0, 0, 0.5), where the gap counts as direct. Their density-of-states mass, with all bands and valleys, is 27.9 mₑ. At the edge's own wavevector, the next band of its spin lies 0.03 eV higher. Among the states within 0.1 eV of the edge, that vertical distance falls to about 0.01 eV.", "Holes, whose edge lies at the zone-boundary point k = (0, 0, 0.5): 42.8 mₑ along a, 160 normal to the ab plane and 650 along b, with a harmonic mean of 96. Their density-of-states mass, with all bands and valleys, is 16.1 mₑ. At the edge's own wavevector, the next band of its spin lies 0.63 eV lower. Among the states within 0.1 eV of the edge, that vertical distance falls to about 0.58 eV."], "on_the_method": {"known_error": "We have no test on magnets or on bands as narrow as its electrons' and holes', whose masses depend strongly on the functional and the U, and whose real carriers often hop as small polarons."}}, "run_times": {"this_property": ["r²SCAN+U single point with band energies, 4 runs (46 atoms, 72 k-points, spin-polarised): from 79 s (bands at 50 k-points) to 3.4 min (bands at 320 k-points) on 16 vCPUs (AMD EPYC), summing to 9.8 min.", "BoltzTraP2, band interpolation and Boltzmann transport (46 atoms, 10 bands, 112 irreducible k-points): 4 s on 4 vCPUs (Intel Xeon).", "Together these used 2.6 vCPU-hours."]}}